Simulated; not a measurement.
{"formula": "SrIr2P2", "space_group": "P3_221", "property": "Seebeck coefficient against doping and temperature", "of": {"carriers": "holes"}, "method": {"name": "Boltzmann equation at a constant relaxation time, on r²SCAN's bands with spin–orbit coupling", "program": "The DFT code and BoltzTraP2 26.3.1", "known_error": "In our tests on 18 doped crystals with gaps under 1 eV in r²SCAN, it missed 76 measured coefficients by 24 μV/K in the median, and nine in ten by under 100."}, "notes": ["BoltzTraP2 interpolated the bands from 358 k-points that symmetry leaves distinct, and misses further points near the edges by about 2 meV.", "The undoped values hang on the gap, and the coefficient above all on the assumption that electrons and holes have the same relaxation time.", "Each mass is that of one parabolic band with as many holes and the same conductivity or Seebeck coefficient. Those are of the holes alone, and count the undoped crystal's own among them.", "The values without an axis are for grains of all orientations side by side.", "While one sign of carrier conducts, the coefficient depends on how the relaxation time changes with energy, and not on its length. The second set of values has scattering in proportion to the density of states, which in doped crystals missed measurements by more, nearly always falling short, and sometimes had the wrong sign.", "Doping only moves the Fermi level in the static crystal's bands, which is crude at 10²¹ per cm³. Phonon drag and polarons are left out, and whether the crystal can be so doped or so heated isn't calculated.", "The remaining notes are on the crystal's structure and ground state.", "The ground state's two gaps alone don't show whether spin–orbit coupling has inverted the bands.", "With spin–orbit coupling a gap in r²SCAN is usually too narrow, unless the bands are inverted, so it needn't be nearer the real one than the gap without."], "caution": "Some of these results are doubtful; see the notes after them.", "structure": {"cell": {"a": 6.729, "c": 7.11}, "sites": [["Sr", "3a", 0.3997, 0, "2/3"], ["Ir", "3a", 0.8707, 0, "2/3"], ["Ir", "3b", 0.4902, 0, "1/6"], ["P", "6c", 0.1232, 0.7839, 0.0422]], "relaxed_in": "r²SCAN", "starting_structure": "a calculated one from the Materials Project"}, "values": {"net_doping_per_cm3": [1e+18, 1e+19, 1e+20, 1e+21], "seebeck_coefficient_microvolt_per_K": {"300 K": [431, 395, 211, 68], "600 K": [-45, 35, 257, 118], "900 K": [-53, -41, 69, 148]}, "seebeck_coefficient_with_scattering_by_density_of_states_microvolt_per_K": {"300 K": [352, 306, 136, 23], "600 K": [-45, 17, 190, 67], "900 K": [-52, -44, 39, 101]}, "seebeck_coefficient_by_axis_microvolt_per_K": {"a": {"300 K": [380, 379, 196, 61], "600 K": [-135, -60, 227, 109], "900 K": [-128, -118, -10, 138]}, "c": {"300 K": [482, 410, 224, 72], "600 K": [61, 136, 279, 123], "900 K": [33, 45, 142, 154]}}, "conductivity_over_relaxation_time_1e18_per_ohm_m_s": {"300 K": [0.04, 0.32, 3.0, 21], "600 K": [1.0, 1.0, 2.4, 17], "900 K": [3.9, 3.9, 4.1, 15]}, "conductivity_over_relaxation_time_by_axis_1e18_per_ohm_m_s": {"a": {"300 K": [0.03, 0.23, 2.1, 12], "600 K": [0.81, 0.77, 1.5, 10], "900 K": [3.2, 3.1, 2.9, 8.6]}, "c": {"300 K": [0.061, 0.5, 4.9, 38], "600 K": [1.4, 1.5, 4.1, 32], "900 K": [5.5, 5.5, 6.4, 27]}}, "undoped_seebeck_coefficient_microvolt_per_K": {"300 K": -73, "600 K": -54, "900 K": -54}, "undoped_seebeck_coefficient_with_scattering_by_density_of_states_microvolt_per_K": {"300 K": -83, "600 K": -52, "900 K": -53}, "undoped_seebeck_coefficient_by_axis_microvolt_per_K": {"a": {"300 K": -163, "600 K": -144, "900 K": -129}, "c": {"300 K": 40, "600 K": 52, "900 K": 32}}, "undoped_conductivity_over_relaxation_time_1e18_per_ohm_m_s": {"300 K": 0.026, "600 K": 1.0, "900 K": 3.9}, "undoped_conductivity_over_relaxation_time_by_axis_1e18_per_ohm_m_s": {"a": {"300 K": 0.021, "600 K": 0.81, "900 K": 3.2}, "c": {"300 K": 0.034, "600 K": 1.4, "900 K": 5.5}}, "undoped_carriers_of_each_sign_per_cm3": {"300 K": 3.4e+17, "600 K": 1.9e+19, "900 K": 9.6e+19}, "fermi_level_below_the_valence_band_top_eV": {"300 K": [-0.11, -0.05, 0.02, 0.13], "600 K": [-0.14, -0.12, -0.05, 0.11], "900 K": [-0.14, -0.14, -0.1, 0.07]}, "conductivity_mass_in_electron_masses": {"300 K": [0.87, 0.88, 0.93, 1.4], "600 K": [1.2, 1.2, 1.3, 1.6], "900 K": [1.6, 1.6, 1.6, 1.9]}, "seebeck_mass_in_electron_masses": {"300 K": [2.2, 2.2, 2.3, 2.3], "600 K": [2.3, 2.3, 2.3, 2.2], "900 K": [2.2, 2.2, 2.2, 2.2]}, "highest_power_factor_over_relaxation_time_1e10_W_per_m_K2_s": {"300 K": 15, "600 K": 27, "900 K": 32}, "doping_at_that_power_factor_per_cm3": {"300 K": 2e+20, "600 K": 5e+20, "900 K": 1e+21}, "seebeck_coefficient_at_that_power_factor_microvolt_per_K": {"300 K": 153, "600 K": 166, "900 K": 148}, "gap_of_these_bands_eV": 0.27}, "ground_state": {"method": "r²SCAN", "program": "dft", "energy_above_hull_meV_per_atom": 0, "magnetic_order": "none"}, "notes_on_the_results": {"notes": ["The undoped crystal's own electrons and holes change the coefficient by 10 μV/K or more up to 10¹⁸ per cm³ at 300 K, up to 10²⁰ at 600 K and up to 10²⁰ at 900 K, and the second set's often at heavier doping and lower temperature too. Those values, of which some even have their sign reversed, hang on the gap, and on giving electrons and holes the same relaxation time. r²SCAN usually makes a gap too narrow. HSE06 gives these bands a gap of 0.51 eV.", "The bands have a gap of 0.27 eV, against a gap of 0.38 eV without spin–orbit coupling.", "Within 0.3 eV of their top, the valence bands have maxima at a point near k = (0.23, 0, 0.15) (6 valleys, with one spin), at H (2 valleys, with one spin, 0.13 eV lower) and at H (2 valleys, with one spin, 0.22 eV lower). Here k is in the reciprocal axes of the conventional cell. Valleys with a barrier of under 15 meV between them count as one. Where the coupling parts the spins, a valley that is named for a point may lie beside it.", "The highest power factor is sought among the dopings of 10¹⁷ to 10²¹ per cm³ that give the coefficient the carriers' own sign, and leave the Fermi level within 0.5 eV of the gap. At 900 K it is still rising at one of those limits.", "The remaining notes are on the crystal's structure and ground state.", "In r²SCAN, a gap as narrow as this crystal's is often half the real one, or less."]}, "run_times": {"this_property": ["r²SCAN+SOC single point with band energies, 4 runs (15 atoms, 100 k-points): from 32 s (bands at 10 k-points) to 3.6 min (bands at 227 k-points) on 16 vCPUs (AMD EPYC), summing to 6.4 min.", "BoltzTraP2, band interpolation and Boltzmann transport (15 atoms, 18 bands, 358 irreducible k-points): 15 s on 4 vCPUs (AMD EPYC).", "BoltzTraP2, band interpolation and search for valleys (15 atoms, 18 bands, 358 irreducible k-points): 9 s on 4 vCPUs (AMD EPYC).", "Together these used 1.7 vCPU-hours."]}}